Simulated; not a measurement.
{"material": "amorphous Ge₁₆Sb₇Se₇₀Te₇", "family": "selector and phase-change alloys", "design": {"base": "Se", "second": "Te", "second_percent": 7, "third": "Sb", "third_percent": 7, "fourth": "Ge", "fourth_percent": 16}, "nominal_atomic_percent": {"Ge": 16.0, "Sb": 7.0, "Se": 70.0, "Te": 7.0}, "method": "One cell of this glass, which learned potentials quenched from the melt and DFT then relaxed. One cell's values scatter about the glass's. The melts were cooled under a load, which was chosen to bring six trial glasses near their measured densities. So fast a quench leaves more disorder than a real glass has, and the composition may really crystallise or unmix. VASP then calculated the cells in r²SCAN+rVV10 at one k-point, without spin. A cell counts as relaxed if no force is over 0.15 eV/Å. A learned potential proposes how the ions follow a strain or a field, and directions in which it slides are pinned. That can leave one cell's modulus a fifth too high. The moduli are Voigt's averages, an upper bound. Neighbours are counted within 0.4 Å of the sum of their covalent radii but not across four-membered rings, and their means are over the atoms. The mean bond length averages each kind of bond's median. The formation energy is from the elements' crystals and molecules, whose runs had their own cutoff and k-meshes, with no correction. The electrons' responses are plain r²SCAN's. The spectrum is of independent electrons on a finer mesh, with the empty bands raised by HSE06's shift. Tauc's line is fitted where α is 100,000 to 400,000 per cm. The index is at 1550 nm, from that spectrum alone. The index leaves out the defects' absorption, below the Tauc gap or under 0.25 eV in r²SCAN. A nearly gapless cell's index can be a fifth from the others'.", "check_against_measurements": {"summary": "Against measurements on chalcogenide films and glasses, this method's mean error, and its root-mean-square error in a change, were: density 3% low and 4% (32 cases, and 1 with no value); Young's modulus 14% low and 20% (32 cases); index 7% high and 11% (18 cases); dielectric constant κ 4% high and 24% (8 cases, and 2 with no value); Tauc gap 22% low and 29% (27 cases). Over amorphous materials of all sorts, they were 1% high and 2% for 50 bond lengths, and 1% high and 13% for 53 coordination numbers. Between like materials the Tauc gap did no better than predicting no change. There were too few cases to judge dielectric constant κ. No formation energy or thermal conductivity was compared.", "properties": {"density": {"bar": "met", "least_change_taken_as_resolved": "10%"}, "Young's modulus": {"bar": "missed, with an error in a change of 20%, against a bar of 13% and 44% for predicting no change", "least_change_taken_as_resolved": "22%"}, "refractive index": {"bar": "missed, with an error in a change of 11%, against a bar of 3.5% and 22% for predicting no change", "least_change_taken_as_resolved": "13%"}, "mean bond length": {"bar": "missed, with an error in a change of 2.7% among films, against a bar of 2% and 22% for predicting no change", "least_change_taken_as_resolved": "4%"}, "mean coordination number": {"bar": "missed, with an error in a change of 13% (15% among films), against a bar of 10% and 69% for predicting no change", "least_change_taken_as_resolved": "17%"}}, "failed": {"Tauc gap, between like materials": "an error in a change of 29%, against a bar of 9% and 24% for predicting no change"}}, "atoms_in_the_cell": {"Ge": 16, "Sb": 8, "Se": 71, "Te": 7}, "density_g_per_cm3": 4.405, "youngs_modulus_gpa": 14.705, "mean_coordination": 2.431, "mean_bond_length_angstrom": 2.449, "formation_energy_ev_per_atom": -0.106, "bulk_modulus_gpa": 11.677, "shear_modulus_gpa": 5.699, "failures": [], "structure_from_the_learned_potential": {"cubic_cell_side_angstrom": 14.803, "positions_angstrom": {"Ge": [[12.594, 9.118, 6.261], [8.333, 7.813, 14.235], [7.536, 12.722, 8.261], [0.669, 13.006, 8.786], [5.831, 0.011, 14.697], [4.037, 12.796, 7.787], [12.29, 11.856, 7.692], [8.605, 0.393, 6.867], [8.744, 1.192, 12.974], [0.28, 9.532, 1.944], [9.918, 2.996, 6.226], [14.213, 0.228, 3.147], [2.447, 8.47, 12.28], [7.671, 5.689, 6.977], [5.755, 6.739, 12.361], [6.497, 8.12, 4.753]], "Sb": [[4.627, 5.538, 9.148], [9.294, 9.232, 7.107], [0.448, 5.855, 10.709], [0.52, 1.263, 13.086], [3.718, 11.506, 12.041], [6.984, 12.563, 2.178], [12.049, 0.55, 12.121], [3.296, 7.658, 4.156]], "Se": [[12.786, 3.558, 9.116], [7.148, 0.212, 8.744], [12.199, 14.546, 4.228], [2.935, 9.726, 10.334], [1.714, 0.275, 0.513], [7.387, 9.863, 13.488], [7.319, 0.295, 1.714], [6.38, 8.939, 11.577], [11.254, 4.906, 0.778], [5.314, 8.511, 2.745], [3.425, 6.307, 12.333], [1.819, 7.825, 1.285], [3.251, 9.818, 14.027], [11.681, 11.174, 5.49], [13.049, 2.079, 14.033], [11.784, 10.062, 12.678], [1.79, 0.238, 9.287], [12.971, 4.709, 5.192], [9.76, 3.106, 1.024], [8.489, 12.97, 6.092], [7.948, 2.026, 5.291], [5.02, 12.631, 0.385], [7.739, 6.088, 4.643], [5.857, 4.212, 7.323], [3.476, 3.187, 9.525], [6.63, 0.169, 12.441], [14.335, 8.179, 4.911], [13.334, 9.835, 8.417], [11.076, 3.716, 4.291], [8.029, 9.891, 4.923], [9.567, 6.799, 12.47], [8.063, 3.112, 14.226], [0.852, 7.448, 8.646], [10.036, 1.826, 11.094], [10.201, 12.375, 2.46], [1.093, 10.754, 3.894], [7.619, 7.641, 8.33], [4.577, 14.236, 5.961], [5.724, 11.207, 8.262], [10.789, 1.123, 7.378], [13.682, 13.752, 7.451], [3.856, 14.024, 9.8], [6.559, 5.089, 10.875], [13.773, 1.747, 10.233], [12.378, 11.027, 14.707], [14.562, 13.767, 1.17], [13.151, 8.451, 2.865], [10.091, 14.353, 13.954], [4.254, 1.743, 0.202], [8.893, 11.646, 0.642], [8.996, 11.703, 9.859], [14.625, 3.037, 4.91], [1.305, 3.588, 8.493], [0.139, 7.929, 12.287], [10.976, 7.441, 6.218], [9.615, 8.395, 1.327], [1.326, 14.582, 4.55], [9.604, 4.639, 7.865], [3.825, 5.086, 4.138], [4.478, 12.52, 4.394], [2.043, 11.611, 7.397], [1.408, 12.774, 12.35], [14.731, 10.65, 14.693], [10.876, 12.966, 9.294], [14.691, 11.952, 10.783], [4.741, 8.025, 6.333], [1.659, 3.567, 13.248], [12.674, 5.375, 10.614], [10.151, 6.325, 2.32], [14.294, 2.565, 2.624], [6.439, 6.439, 14.597]], "Te": [[2.251, 12.854, 2.922], [11.875, 7.55, 13.159], [3.832, 2.471, 12.48], [1.597, 5.602, 7.005], [11.014, 14.8, 1.856], [2.935, 4.49, 1.823], [0.491, 5.676, 1.899]]}}, "structure_relaxed_by_dft": {"cubic_cell_side_angstrom": 14.821, "positions_angstrom": {"Ge": [[12.65, 9.089, 6.254], [8.296, 7.857, 14.329], [7.57, 12.687, 8.279], [0.682, 12.982, 8.794], [5.847, 14.788, 14.696], [4.071, 12.801, 7.762], [12.334, 11.852, 7.661], [8.639, 0.377, 6.898], [8.795, 1.197, 13.005], [0.262, 9.511, 1.908], [9.922, 3.007, 6.235], [14.118, 0.237, 3.166], [2.425, 8.507, 12.323], [7.665, 5.698, 6.989], [5.737, 6.747, 12.42], [6.463, 8.145, 4.774]], "Sb": [[4.579, 5.574, 9.153], [9.312, 9.231, 7.131], [0.406, 5.905, 10.723], [0.537, 1.364, 13.075], [3.735, 11.572, 12.117], [7.051, 12.501, 2.127], [12.101, 0.543, 12.121], [3.242, 7.695, 4.149]], "Se": [[12.844, 3.639, 9.051], [7.161, 0.156, 8.756], [12.132, 14.629, 4.315], [2.958, 9.784, 10.405], [1.665, 0.261, 0.486], [7.167, 9.854, 13.668], [7.352, 0.236, 1.672], [6.493, 8.903, 11.639], [11.294, 4.967, 0.735], [5.283, 8.558, 2.756], [3.39, 6.334, 12.387], [1.826, 7.787, 1.273], [3.251, 9.855, 14.07], [11.736, 11.142, 5.457], [13.075, 2.121, 14.011], [11.86, 10.135, 12.691], [1.787, 0.201, 9.295], [12.954, 4.734, 5.159], [9.906, 3.095, 1.024], [8.56, 12.973, 6.119], [7.949, 2.011, 5.332], [5.047, 12.604, 0.34], [7.734, 6.119, 4.655], [5.858, 4.216, 7.379], [3.458, 3.204, 9.568], [6.665, 0.201, 12.442], [14.329, 8.064, 4.867], [13.389, 9.856, 8.413], [11.052, 3.726, 4.287], [8.026, 9.89, 4.959], [9.547, 6.981, 12.497], [8.138, 3.095, 14.291], [0.906, 7.469, 8.648], [10.08, 1.815, 11.109], [10.203, 12.378, 2.519], [1.116, 10.71, 3.845], [7.646, 7.652, 8.351], [4.655, 14.166, 5.882], [5.737, 11.197, 8.329], [10.807, 1.158, 7.436], [13.696, 13.792, 7.502], [3.877, 14.045, 9.771], [6.524, 5.14, 10.875], [13.788, 1.826, 10.208], [12.421, 11.081, 14.742], [14.47, 13.818, 1.172], [13.153, 8.428, 2.834], [10.164, 14.394, 13.983], [4.198, 1.639, 0.167], [9.033, 11.59, 0.64], [9.047, 11.694, 9.875], [14.628, 3.059, 4.895], [1.263, 3.588, 8.535], [0.105, 8.01, 12.261], [11.005, 7.423, 6.318], [9.569, 8.42, 1.416], [1.245, 14.556, 4.535], [9.609, 4.661, 7.872], [3.791, 5.13, 4.126], [4.409, 12.463, 4.329], [2.068, 11.623, 7.366], [1.379, 12.862, 12.337], [14.8, 10.738, 14.717], [10.931, 12.959, 9.26], [14.789, 11.858, 10.788], [4.708, 8.075, 6.349], [1.764, 3.61, 13.309], [12.653, 5.476, 10.564], [10.126, 6.302, 2.32], [14.263, 2.566, 2.624], [6.447, 6.368, 14.632]], "Te": [[2.117, 12.881, 2.852], [11.881, 7.613, 13.188], [3.903, 2.461, 12.464], [1.718, 5.571, 7.06], [10.984, 0.016, 1.91], [2.958, 4.447, 1.802], [0.505, 5.603, 1.801]]}}, "run_times": ["melt and quench on a learned NEP in LAMMPS, and an anneal on PET-MAD-S 1.6, 6 runs (98 to 102 atoms): 723 to 1,792 s each on 4 vCPUs (AMD EPYC, Intel Xeon).", "r²SCAN+rVV10 relaxation in VASP, 6 runs (98 to 102 atoms): 607 to 1,290 s each on 16 vCPUs (AMD EPYC, Intel Xeon).", "r²SCAN response to a field in VASP, 4 runs (98 to 102 atoms): 1,127 to 2,483 s each on 16 vCPUs (AMD EPYC, Intel Xeon).", "r²SCAN+rVV10 force constants in VASP, 4 runs (98 to 102 atoms): 409 to 881 s each on 16 vCPUs (AMD EPYC, Intel Xeon).", "r²SCAN+rVV10 elastic constants in VASP, 6 runs (98 to 102 atoms): 781 to 1,538 s each on 16 vCPUs (AMD EPYC, Intel Xeon).", "HSE06 levels in VASP, 4 runs (98 to 102 atoms): 209 to 418 s each on 16 vCPUs (AMD EPYC, Intel Xeon).", "r²SCAN optical spectrum in VASP, 4 runs (98 to 102 atoms): 445 to 1,102 s each on 16 vCPUs (Intel Xeon)."]}